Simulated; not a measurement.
{"formula": "TiTa2Be9", "space_group": "R-3m", "property": "orbital make-up of the electronic states", "method": {"name": "r²SCAN, with Löwdin's projections of the states", "program": "our DFT code", "known_error": "In our tests on 61 crystals, our DFT code and VASP agreed within 0.05 eV on a centre and 1 point on a share nine times in ten, but another choice of orbitals often changes a share by 10 to 60% of itself, and typically moves a centre by 0.1 eV, or by 0.3 for an early metal's d and 0.7 for a metal's p."}, "notes": ["Our DFT code projects the states on free atoms' orbitals, made orthogonal by Löwdin's method, and our own script averages over energy, so counts and shares are approximate.", "A shell's centre is the mean energy of the middle 80% of its filled states, over all its element's atoms, and its marks are the means around their 10% and 90% points. Its count includes its share of the bonds, so a formally empty shell has one too.", "Energies are from the Fermi level, and states are counted down to −17 eV. A shell may have gaps between its marks, so its centre is a mean and needn't be a level. Weight in a distant band can pull a mark far out, and the centre too.", "Densities of states are of both spins, and are converged to about 5%, except beside narrow peaks and in dips. Those at the Fermi level are averaged over about 0.1 eV, so beside a steep edge they take in its tail.", "The rest of the states lies in shells that aren't named, such as most elements' outer s, or in no orbital, as between the atoms. Most metals' empty p shells aren't projected on, so their neighbours' counts and shares take in part of that weight.", "These states are calculated without spin–orbit coupling, which would split Ta 5d."], "caution": "The crystal's structure or ground state is in some doubt; see the notes after the results.", "values": {"filled_shells": {"Ti 3d": {"electrons_per_atom": 2.7, "centre_eV": -1.35, "lower_mark_eV": -4.1, "upper_mark_eV": -0.2}, "Ta 5d": {"electrons_per_atom": 3.8, "centre_eV": -1.75, "lower_mark_eV": -4.7, "upper_mark_eV": -0.4}}, "states_at_the_fermi_level_per_eV_per_atom": 0.32, "mean_states_per_eV_per_atom_in_ranges_from_the_fermi_level": {"−1.5 to 0 eV": 0.56, "−0.3 to 0 eV": 0.4, "0 to 0.3 eV": 0.27, "0 to 1.5 eV": 0.23}, "shares_at_the_fermi_level_percent": {"Ta 5d": 37, "Ti 3d": 28, "the rest": 35}, "states_at_the_fermi_level_per_eV_per_atom_of_its_element": {"Ti 3d": 1.1, "Ta 5d": 0.71}}, "structure": {"cell": {"a": 4.544, "c": 20.997}, "sites": [["Ti", "3a", 0, 0, 0], ["Ta", "6c", 0, 0, 0.1412], ["Be", "3b", 0, 0, 0.5], ["Be", "6c", 0, 0, 0.335], ["Be", "18h", 0.1633, 0.8367, 0.2511]], "relaxed_in": "r²SCAN", "starting_structure": "a calculated one from the Open Quantum Materials Database"}, "ground_state": {"method": "r²SCAN", "program": "our DFT code", "energy_above_hull_meV_per_atom": 14, "magnetic_order": "antiferromagnetic", "kind_of_order_is_decided_in_this_method": false}, "notes_on_the_results": {"notes": ["Within 1.5 eV of the Fermi level the density of states, per eV and atom and averaged over about 0.1 eV, is highest (0.80) at −0.55 eV. It stays above half of that from −2.48 to −0.12 eV, which reaches beyond those 1.5 eV. Within 1.5 eV of the Fermi level it is lowest (0.17) at +1.05 eV.", "The remaining notes are on the crystal's structure and ground state.", "The magnetic order is undecided, since the lowest states are too close to rank with confidence. DFT often gives a metal weak moments that the real one lacks, so this one's may not be real."]}, "run_times": {"this_property": ["Our DFT code, r²SCAN single point with density of states (24 atoms, 320 k-points, 2,025-point k-mesh for the density of states, spin-polarised): 1.7 min on 16 vCPUs (Intel Xeon)."]}}